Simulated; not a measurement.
{"formula": "K2Mo3As4O20", "space_group": "C2/c", "property": "band gap", "method": {"name": "HSE06, without phonons or spin–orbit coupling, but for the values that name the coupling", "program": "dft"}, "notes": ["HSE06's band edges were sought on its k-mesh, at points where the ground state's bands lie at or near their edges, and where its own levels pointed to a narrower gap. So a place that symmetry doesn't fix is usually taken from those bands, and is only rough.", "Coordinates of k are in the reciprocal axes of the conventional cell."], "values": {"band_gap_eV": 4.33, "gap_type": "indirect, but nearly direct", "valence_top_at": "zone-boundary point k = (1, 0, 0)", "conduction_bottom_at": "near k = (0.59, 0, −0.65)", "least_direct_gap_eV": 4.35, "least_direct_gap_at": "zone-boundary point k = (1, 0, 0)", "band_gap_with_spin_orbit_eV": 4.33}, "structure": {"cell": {"a": 17.553, "b": 8.928, "c": 12.042, "beta": 112.94}, "sites": [["K", "8f", 0.0974, 0.25, 0.1041], ["Mo", "4e", 0, 0.9249, 0.25], ["Mo", "8f", 0.1674, 0.4982, 0.8609], ["As", "8f", 0.1407, 0.1524, 0.4611], ["As", "8f", 0.1814, 0.1563, 0.7321], ["O", "8f", 0.0337, 0.1944, 0.8686], ["O", "8f", 0.042, 0.1155, 0.3756], ["O", "8f", 0.0796, 0.4905, 0.2351], ["O", "8f", 0.1092, 0.0322, 0.7361], ["O", "8f", 0.1337, 0.4623, 0.9719], ["O", "8f", 0.1382, 0.2436, 0.5911], ["O", "8f", 0.1786, 0.2769, 0.3903], ["O", "8f", 0.2005, 0.0028, 0.5115], ["O", "8f", 0.2003, 0.2913, 0.8362], ["O", "8f", 0.2314, 0.4319, 0.244]], "relaxed_in": "r²SCAN", "starting_structure": "a measured one from the Crystallography Open Database"}, "ground_state": {"method": "r²SCAN", "program": "dft", "energy_above_hull_meV_per_atom": 7, "band_gap_eV": 3.12, "magnetic_order": "none"}, "notes_on_the_results": {"notes": ["At their nearest, the two edges' k-points lie 0.20 Å⁻¹ apart.", "Spin–orbit coupling doesn't change the gap in r²SCAN on this structure, and so is taken not to change HSE06's."], "on_the_method": {"known_error": "In our tests on 35 oxides of early transition metals to which it gave over 4 eV, HSE06's gap was always wider than the measured one, mostly an edge of absorption, by 1.0 eV on average."}}, "run_times": {"this_property": ["HSE06 single point with band energies (58 atoms, 12 k-points, bands at 6 k-points): 2.2 min on 32 vCPUs (Intel Xeon).", "r²SCAN+SOC single point with band energies (58 atoms, 15 k-points, with a search for the band edges over many further k-points): 59 s on 16 vCPUs (AMD EPYC).", "Together these used 87 vCPU-minutes.", "Of these, the runs added for a study of the band edges with spin–orbit coupling (methods run: r²SCAN+SOC) used 16 vCPU-minutes.", "A calculation may also rest on runs that weren't added for it."]}}